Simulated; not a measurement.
{"formula": "ScZr2In3", "space_group": "Cmmm", "property": "relaxed structure and formation energy", "method": {"name": "r²SCAN", "program": "dft", "known_error": "On alloys and other crystals with few anions or none in our tests, it missed measured formation enthalpies by 0.05 eV per atom and volumes by 1.5% on average. Its competing phases and elements may have used any of our builds. Put on one zero, their energies agreed within 0.13 meV per atom in nine of ten, but about one magnetic run in fifty ended in another state."}, "notes": ["A learned potential took the relaxation's first steps, and DFT finished it. No distortion of lower symmetry was looked for, except any that an order of spins or orbitals brings, so the crystal may be unstable against one.", "The hull is built from a list of measured and predicted phases of these elements, in the same method. Most of those were relaxed by a learned potential and then loosely by DFT, which in a few left the potential's cell as it was.", "In our tests the cohesive energies of 22 transition metals missed by 0.4 eV per atom on average, and a compound carries its elements' errors in proportion.", "The states at the Fermi level are averaged over about 0.1 eV.", "A label such as In1 counts that element's sites, in the structure's order.", "The formation energy is relative to hcp Sc (ferromagnetic in r²SCAN, unlike the real metal; the moments lower that metal by about 40 meV per Sc atom), ω-Zr (lower in r²SCAN than its usual form) and tetragonal In."], "caution": "Some of these results are doubtful; see the notes after them.", "values": {"formation_energy_eV_per_atom": -0.462, "energy_above_hull_meV_per_atom": 13, "cohesive_energy_eV_per_atom": 4.23, "band_gap_eV": 0.0, "states_at_fermi_level_per_eV_per_atom": 0.52, "unenhanced_sommerfeld_coefficient_mJ_per_K2_per_mol_of_atoms": 1.23, "density_g_per_cm3": 7.18, "volume_Å3_per_atom": 22.05, "magnetic_order": "antiferromagnetic", "kind_of_order_is_decided_in_this_method": true, "net_moment_μB_per_formula_unit": 0.0, "dimensions_of_bonding": 3, "is_polar": false, "nearest_neighbours_Å": {"Sc–In": 3.14, "Zr–In": 3.14}, "neighbours": {"Sc": "8 In (4 at 3.14 and 4 at 3.15 Å) and 4 Zr at 3.16 Å [cuboctahedron]", "Zr": "8 In (6 at 3.14 and 2 at 3.15 Å), 2 Sc at 3.16 Å and 2 Zr at 3.16 Å [cuboctahedron]", "In1": "4 Sc at 3.14 Å, 4 Zr at 3.14 Å and 4 In at 3.16 Å [cuboctahedron]", "In2": "6 Zr (4 at 3.14 and 2 at 3.15 Å), 2 Sc at 3.15 Å and 4 In (2 at 3.15 and 2 at 3.16 Å) [cuboctahedron]"}, "lowest_mixture_of_other_formulas": [{"formula": "ZrIn", "space_group": "P4/mmm", "share_of_atoms": 0.583, "formation_energy_eV_per_atom": -0.434, "structure_is_from": "the Materials Project"}, {"formula": "Sc4ZrIn5", "space_group": "P4/mmm", "share_of_atoms": 0.417, "formation_energy_eV_per_atom": -0.532, "structure_is_from": "Alexandria"}], "energy_above_that_mixture_meV_per_atom": 13}, "structure": {"cell": {"a": 4.452, "b": 13.44, "c": 4.422}, "sites": [["Sc", "2a", 0, 0, 0], ["Zr", "4i", 0, 0.3336, 0], ["In", "2c", 0.5, 0, 0.5], ["In", "4j", 0, 0.1669, 0.5]], "relaxed_in": "r²SCAN", "before_relaxation": {"source": "a calculated one from the Alexandria database", "space_group": "Cmmm", "cell": {"a": 4.483, "b": 13.486, "c": 4.41}, "sites": [["Sc", "2a", 0, 0, 0], ["Zr", "4i", 0, 0.333, 0], ["In", "2c", 0.5, 0, 0.5], ["In", "4j", 0, 0.1663, 0.5]]}}, "notes_on_the_results": {"notes": ["Another structure of this formula, one from Alexandria in space group Cmmm too but with its atoms arranged differently, lies 7 meV per atom below the crystal. That structure has a formation energy of −0.470 eV per atom and 22.1 Å³ per atom, and is listed with 12 atoms in its primitive cell. On its own mesh of k-points, that structure's gap is zero in r²SCAN.", "DFT often gives a metal weak moments that the real one lacks, so this one's may not be real."]}, "run_times": {"relaxation_and_ground_state": ["The learned potential PET-MAD, first guess at the structure, which DFT may not use (6 atoms): 16 s on 4 vCPUs (AMD EPYC).", "r²SCAN single point, 10 runs: from 9 s (6 atoms, 240 k-points, light settings) to 50 s (6 atoms, 648 k-points, spin-polarised) on 4 vCPUs, summing to 4.5 min.", "r²SCAN single point, 3 runs (12 atoms, spin-polarised): from 13 s (144 k-points, light settings) to 15 s (324 k-points) on 16 vCPUs (AMD EPYC), summing to 42 s.", "r²SCAN relaxation, 4 runs (spin-polarised): from 13 s (6 atoms, 288 k-points, 5 steps) to 78 s (12 atoms, 324 k-points, 4 steps) on 16 vCPUs, summing to 2.1 min.", "r²SCAN single point with band energies (12 atoms, 324 k-points, bands at 153 k-points, spin-polarised): 22 s on 16 vCPUs (AMD EPYC).", "Together these used 69 vCPU-minutes."]}}